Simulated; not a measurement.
{"formula": "Mg2TiO4", "space_group": "Fd-3m", "property": "point defect", "of": {"defect": "Ti on Mg's site"}, "method": {"name": "HSE06 supercell at one k-point, with the atoms held where r²SCAN left them after a search in PBEsol, and corrected for its size", "program": "VASP 6.6.1, with our DFT code for the band gap and the permittivities, and pydefect 0.10.1 for the correction"}, "notes": ["The remaining notes are on the crystal's structure and ground state.", "In a wide-gap oxide of Ti, V, Nb, Ta, Mo or W, the gap in r²SCAN is typically 0 to 15% below the measured edge of absorption, by our tests."], "caution": "Some of these results are doubtful; see the notes after them.", "structure": {"origin_choice": 2, "cell": {"a": 8.378}, "sites": [["Mg", "16c", 0, 0, 0], ["Ti", "8b", 0.375, 0.375, 0.375], ["O", "32e", 0.2482, 0.2482, 0.2482]], "relaxed_in": "r²SCAN", "starting_structure": "a calculated one from the Open Quantum Materials Database"}, "values": {"stable_charges": null, "transition_levels": null}, "ground_state": {"method": "r²SCAN", "program": "our DFT code", "energy_above_hull_meV_per_atom": 0, "magnetic_order": "none"}, "notes_on_the_results": {"notes": ["Charges from +2 to −4 were calculated, in a supercell of 84 atoms whose images lie 10.3 Å apart. There, at one mean-value k-point, away from Γ, VASP relaxed 25 defect structures with PBEsol, and then, with r²SCAN, the best at each charge that the defect held. A relaxation stops, often at its first step in the second functional, once it is predicted to gain under 4 meV more in the first or 8 meV in the second, and that gain is counted. One that runs out of steps may have up to 50 meV left. The size correction (after Kumagai and Oba) uses a static permittivity of 9.6.", "VASP then ran HSE06 on six of the defect's structures and on the perfect cell, with the atoms held. Those are the states that were stable in r²SCAN or might become so, with any other spin that lay lowest in PBEsol but that neither of the two could hold, and the hybrid hasn't tested any other charge. The valence-band top is the perfect cell's highest level, moved by r²SCAN's step from its k-point to the true top, and the gap of 6.3 eV is HSE06's by our DFT code.", "Its levels in HSE06 aren't settled, since not every run finished soundly.", "Counting from the valence-band top, the study from r²SCAN's energies, in the same gap, has (+2/+1) at 3.58 eV; (+1/0) at 4.87 eV; (0/−1) at 5.82 eV. Not all of that study's levels are settled.", "These further numbers aren't settled. By HSE06's own states, at +2, +1, 0 and −2, (+2/+1) lies 3.03 eV below the conduction-band bottom, and (+1/0) lies 1.06 eV below the conduction-band bottom."], "on_the_method": {"known_error": "This sort of defect wasn't checked systematically, but donors' levels deeper than 0.1 eV were 0.3 eV from measured ones on average, and anion vacancies' 0.5 eV."}}, "run_times": {"this_property": ["Our DFT code, r²SCAN single point (14 atoms, 4×4×4 k-mesh): 5 s on 4 vCPUs (AMD EPYC).", "Our DFT code, HSE06 single point with band energies (14 atoms, 4×4×4 k-mesh, bands at 1 k-point): 31 s on 16 vCPUs (AMD EPYC).", "Our DFT code, r²SCAN single point with band energies (14 atoms, 5×5×5 k-mesh, bands at 4 k-points): 9 s on 4 vCPUs (AMD EPYC).", "Our DFT code, r²SCAN DFPT Γ-point phonons, permittivity and Born charges with their ground state (14 atoms, 4×4×4 k-mesh, further k-points of its own for the field's response): 22 s on 16 vCPUs (AMD EPYC).", "pydefect, finite-size charge corrections, 28 runs: 2 to 3 s each on 4 vCPUs (AMD EPYC), summing to 67 s.", "Its runs, timed or not, include those on the perfect crystal, and the semilocal search for the defect's structures."]}}